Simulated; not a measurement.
{"formula": "ScCoRh2Ga4", "space_group": "R-3m", "property": "plasma frequency and Fermi velocity", "method": {"name": "r²SCAN", "program": "The DFT code and BoltzTraP2 26.3.1", "known_error": "In our tests on 28 metals, its plasma frequencies missed the measured ones by 13% in the median and were mostly too high, most of all in the magnets Fe and FeSn, at 1.7 and 2.6 times the measured."}, "notes": ["BoltzTraP2 interpolated the bands from 4960 irreducible k-points. The sums over the Fermi surface are at 300 K, without spin–orbit coupling, averaged over magnetic domains. The plasma frequency is Drude's, unscreened. All electrons are taken to have one mean free path λ, which isn't calculated. Correlations that make electrons heavier are left out.", "These are the figures of the magnetic order that is given, and can change much with that order.", "The remaining notes are on the crystal's structure and ground state.", "r²SCAN puts the magnetic metals Cr, Fe and Co too low in energy beside many of their compounds, so one that has been made can seem unstable, most of all where that element is among its competing phases.", "A non-collinear magnetic order, of which none was calculated, may be lower.", "r²SCAN can give a metal moments that are too large, or that the real one lacks, and can choose the wrong order."], "caution": "The crystal's structure or ground state is in some doubt; see the notes after the results.", "structure": {"cell": {"a": 4.135, "c": 24.142}, "sites": [["Sc", "3a", 0, 0, 0], ["Co", "3b", 0, 0, 0.5], ["Rh", "6c", 0, 0, 0.2396], ["Ga", "6c", 0, 0, 0.1326], ["Ga", "6c", 0, 0, 0.3956]], "relaxed_in": "r²SCAN", "starting_structure": "a calculated one from the Alexandria database"}, "values": {"plasma_frequency_eV": 3.21, "rms_fermi_velocity_1e5_m_per_s": 3.86, "resistivity_times_mean_free_path_1e-16_ohm_m2": 20.0, "lowest_plasma_frequency_eV": 1.66, "highest_plasma_frequency_eV": 3.76, "resistivity_times_mean_free_path_along_best_axis_1e-16_ohm_m2": 14.9, "resistivity_times_mean_free_path_along_worst_axis_1e-16_ohm_m2": 65.0}, "ground_state": {"method": "r²SCAN", "program": "dft", "energy_above_hull_meV_per_atom": 100, "magnetic_order": "antiferromagnetic"}, "notes_on_the_results": {"notes": ["The plasma frequency is 3.76 eV in the ab plane and 1.66 along c, with a root mean square of 3.21. On their own k-mesh, these sums have 0.39 states per eV and atom at the Fermi level.", "The resistivity times λ is 14.9 × 10⁻¹⁶ Ω m² in the ab plane and 65.0 along c, with a harmonic mean of 20.0.", "The remaining notes are on the crystal's structure and ground state.", "In its magnetic order, a distortion strains the crystal by up to 0.2%, which is averaged out in the structure that is given."]}, "run_times": {"this_property": ["r²SCAN single point with band energies, 22 runs (16 atoms, 360 k-points, spin-polarised): from 33 s (bands at 95 k-points) to 90 s (bands at 496 k-points) on 16 vCPUs (AMD EPYC), summing to 25 min.", "BoltzTraP2, band interpolation and Boltzmann transport, 4 runs (16 atoms): from 5 s (18 bands, 95 irreducible k-points) to 21 s (18 bands, 1,764 irreducible k-points) on 4 vCPUs (AMD EPYC), summing to 40 s.", "BoltzTraP2, band interpolation and Boltzmann transport (16 atoms, 20 bands, 4,960 irreducible k-points): 64 s on 32 vCPUs (Intel Xeon).", "Together these used 7.2 vCPU-hours."]}}